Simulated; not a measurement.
{"material": "amorphous SiO₂/largely crystalline HfO₂ with an oxide layer of 50% In and 50% Nb, at 10.9×10¹⁴ cations/cm²", "family": "thinner and thicker dipole layers between amorphous silica and largely crystalline hafnia", "design": {"dopant": "Nb", "codopant": "In", "share": 50, "cations": 12}, "added_cations_1e14_per_cm2": {"In": 5.44, "Nb": 5.44}, "method": "Learned potentials made this structure. NEP89 quenched the two films, and PET-MAD relaxed them, and then, with every mass set to 25 u, melted the middle of the stack at 5000 K, held it at 3200 K for 4.5 ps, cooled it to 1400 K in 9 ps and then to 100 K, and relaxed it. r²SCAN at 500 eV (PAW, Γ point, dipole correction) then relaxed it for up to 12 steps, towards 0.12 eV/Å. Atoms tagged 0 stayed where the potentials put them, and those tagged 2 moved as one body. The undoped stacks' and crystalline oxides' values were calculated beforehand in the DFT code, with the same PAW files. A threshold shift is the vacuum step of a blank, which is the same stack with a layer of HfO₂, less this stack's. The blank's layer has as many cations as this one. What HSE06 adds to the blank is taken from a blank with eight. No cell was tested for whether bonds still join the silica to the hafnia.", "check_against_measurements": "At this dose the method failed its check. With La, Al and Y, mean shifts from the blank were 0.37 V off, where predicting no shift gives 0.29, though the three came out in the measured order. From the stack with no layer, which wasn't the check's zero, they were 0.20 V off. The measured values were interpolated or scaled from other doses, and the other elements and quantities are unchecked at this one. No measured shift was compared for In. No measured shift was compared for Nb.", "limits": "There is no silicon channel, gate metal or fixed charge, and the layer was put at the interface by hand. The potentials have no explicit long-range electrostatics. PET-MAD's energies favour large dipoles more than r²SCAN's do, so it probably exaggerates differences between layers. The slab's free faces can set its gap. The melt's height is fixed by an assumed volume for each oxide, which the added thickness mostly repeats.", "note": "This is one small glass. Its step scatters from glass to glass by 0.6 to 1.2 V, depending on the layer, so only the mean of many is a prediction. A state's shares are as the DFT code divides it among the atoms, and another division would give other shares.", "zero_of_the_shifts": "The blank only adds HfO₂ to HfO₂, which should shift nothing, yet its vacuum step lies 0.41 ± 0.05 V from that of the stack with no layer, for an unknown cause. So the zero of these shifts is unsure by about that much, and those from the blank were mostly more negative than the measured ones. This layer's mean shift is negative from the blank and positive from the stack with no layer, so the calculation doesn't show which way it moves a threshold.", "threshold_shift_of_all_cells_V": {"mean": -0.185, "standard_error": 0.071, "cells": 127, "mean_from_the_stack_with_no_layer": 0.226}, "r2SCAN": {"vacuum_step_hafnia_less_silica_eV": -2.72, "slab_gap_eV": 2.615, "highest_filled_state_shares": {"Si": 0.03, "O": 0.96, "Hf": 0.0, "In": 0.01, "Nb": 0.0}, "lowest_empty_state_shares": {"Si": 0.01, "O": 0.42, "Hf": 0.01, "In": 0.28, "Nb": 0.27}, "threshold_shift_V": 0.959, "largest_force_left_eV_per_angstrom": 0.191, "dopants": {"In": {"effective_coordination_number": 4.9, "oxygen_bond_angstrom": 2.135, "share_of_its_oxygens_on_Si": 0.29, "share_of_its_oxygens_on_Hf": 0.32}, "Nb": {"effective_coordination_number": 4.74, "oxygen_bond_angstrom": 1.926, "share_of_its_oxygens_on_Si": 0.04, "share_of_its_oxygens_on_Hf": 0.59}}, "Si_O_Si_bridges": 44, "oxygens_on_one_Si": 8, "O_O_bonds": 0}, "structure_from_the_learned_potentials": {"cell_angstrom": [10.5, 10.5, 31.0], "elements": "Si O O Si O O O O O O O O O O Si O O O O Si O Si O Si O O O Si O O Si O Si Si O O O O O Si O O Si Si Si Si Si O O O O O O Si Si O O O Si Si Si Si O O O O O O Si Si O O O O Hf O O Hf Hf O O Hf O O O O O Hf Hf O O Hf Hf O O Hf O O O O O Hf O O O Hf Hf Hf O O Hf O O O Hf O O O O O O O O Hf O Hf Hf Hf Hf O O O O O O O O Hf Hf Hf Hf O O O In Nb O Nb O Nb O O O O O In Nb Nb In O O O O O O O Nb O O In O O In O O O O In O O", "tags": "100111110011010010000000101011011001100100010100000110010011110011111001221221222221111112221121211121212221121212221122112211212111221212221111111111111111111111111111111111111111", "positions_angstrom": [[5.753, 4.429, 9.619], [6.033, 1.217, 6.367], [3.886, 8.082, 8.683], [3.398, 4.889, 11.542], [2.466, 8.849, 16.191], [9.279, 7.334, 10.22], [10.406, 9.822, 10.286], [6.571, 3.16, 8.95], [4.447, 2.524, 8.094], [1.002, 2.716, 5.33], [2.113, 3.848, 11.643], [6.635, 4.914, 10.856], [8.086, 0.843, 8.053], [7.812, 9.312, 10.36], [3.244, 1.565, 8.624], [6.092, 9.52, 7.899], [3.084, 6.494, 11.612], [9.304, 9.105, 8.102], [6.905, 5.936, 6.096], [1.547, 9.244, 5.934], [5.449, 5.414, 8.346], [9.769, 4.477, 8.563], [0.288, 3.91, 7.463], [2.596, 6.413, 6.057], [6.508, 10.31, 12.555], [10.462, 9.365, 5.655], [7.308, 1.322, 10.528], [6.982, 0.121, 7.07], [4.279, 4.494, 12.892], [4.221, 4.365, 10.258], [2.14, 1.703, 5.945], [0.585, 6.686, 11.975], [1.825, 3.193, 15.581], [4.805, 9.402, 8.87], [7.857, 9.764, 6.001], [9.078, 3.083, 9.166], [1.603, 7.778, 9.852], [8.753, 5.523, 7.873], [1.642, 5.239, 5.459], [2.34, 2.228, 11.584], [5.622, 3.816, 6.195], [9.032, 7.354, 6.038], [8.516, 5.862, 6.309], [0.466, 10.193, 11.757], [4.952, 2.414, 6.543], [4.185, 3.08, 13.658], [9.152, 8.893, 6.467], [4.192, 6.049, 6.038], [2.104, 0.169, 5.393], [2.278, 7.878, 5.352], [9.487, 4.816, 5.448], [2.885, 1.85, 10.133], [9.162, 9.218, 17.092], [5.515, 5.344, 6.71], [2.284, 7.912, 8.434], [5.319, 9.79, 10.357], [2.138, 6.531, 7.612], [2.01, 1.713, 7.581], [9.211, 8.868, 9.715], [1.811, 7.545, 11.438], [9.925, 6.068, 11.023], [7.787, 2.098, 9.159], [3.814, 0.082, 8.461], [1.738, 9.137, 7.538], [0.026, 5.162, 9.797], [9.675, 10.404, 12.694], [9.756, 3.637, 17.486], [3.496, 1.937, 12.734], [6.744, 10.33, 10.98], [0.465, 4.179, 5.873], [3.65, 2.209, 5.596], [1.06, 10.363, 17.723], [7.341, 10.126, 25.603], [2.093, 3.115, 25.62], [7.595, 8.402, 21.522], [2.093, 10.12, 25.608], [4.536, 6.612, 25.67], [10.455, 6.715, 19.997], [5.966, 3.115, 24.129], [9.78, 3.119, 25.666], [7.34, 3.122, 25.597], [0.72, 10.12, 24.137], [9.782, 6.622, 25.66], [4.173, 6.444, 15.759], [8.756, 5.171, 15.752], [0.852, 1.39, 19.88], [3.974, 5.12, 20.906], [10.439, 5.679, 16.842], [7.707, 4.766, 21.585], [2.093, 6.622, 25.619], [4.537, 3.11, 25.664], [0.722, 3.121, 24.146], [2.054, 4.672, 21.472], [0.997, 8.525, 20.05], [10.106, 4.87, 23.851], [5.006, 3.288, 20.093], [2.129, 8.368, 23.657], [0.868, 10.163, 22.01], [8.925, 6.374, 21.343], [3.421, 3.289, 15.107], [7.377, 8.369, 23.652], [0.14, 1.867, 17.974], [10.104, 8.371, 23.845], [1.265, 6.639, 21.92], [2.132, 4.872, 23.664], [8.635, 8.37, 25.234], [3.385, 1.362, 25.242], [7.43, 1.483, 21.534], [7.207, 10.334, 15.441], [7.379, 4.878, 23.648], [2.056, 1.399, 21.508], [4.536, 10.112, 25.667], [0.91, 4.972, 19.923], [9.782, 10.12, 25.66], [8.632, 1.37, 25.231], [7.376, 1.371, 23.645], [3.933, 7.75, 20.928], [6.342, 6.654, 22.016], [10.105, 1.373, 23.847], [4.849, 1.363, 23.845], [0.422, 10.125, 14.934], [4.471, 3.563, 18.284], [4.854, 4.866, 23.854], [3.385, 8.362, 25.242], [6.165, 3.18, 22.06], [2.281, 8.572, 21.582], [8.632, 4.87, 25.234], [10.158, 10.147, 20.184], [5.967, 10.116, 24.134], [0.967, 3.098, 22.104], [8.718, 10.356, 21.547], [4.318, 0.674, 15.9], [2.129, 1.375, 23.657], [4.853, 8.364, 23.852], [8.977, 8.486, 19.916], [7.342, 6.621, 25.613], [9.112, 0.782, 18.786], [0.723, 6.621, 24.142], [5.972, 6.616, 24.139], [3.388, 4.863, 25.247], [3.196, 7.288, 17.327], [6.228, 9.95, 21.865], [4.637, 6.45, 18.483], [3.333, 10.311, 21.172], [9.942, 1.353, 14.069], [3.002, 0.073, 17.275], [1.667, 9.059, 12.085], [8.298, 3.406, 16.054], [1.871, 2.072, 16.803], [7.836, 0.276, 17.097], [3.813, 9.029, 18.255], [5.609, 2.524, 14.171], [1.342, 6.884, 17.91], [6.64, 9.972, 18.237], [1.498, 4.633, 16.19], [7.818, 7.892, 18.207], [5.141, 6.49, 20.252], [5.992, 6.047, 15.609], [5.002, 2.639, 16.614], [6.436, 8.017, 19.865], [6.527, 5.96, 13.88], [9.169, 5.151, 12.059], [8.604, 3.045, 21.205], [1.128, 1.209, 11.856], [0.047, 7.255, 15.583], [6.814, 7.372, 16.537], [0.434, 8.949, 16.226], [9.247, 6.339, 18.395], [6.399, 4.277, 16.203], [5.695, 0.429, 14.221], [7.045, 2.089, 17.043], [6.056, 1.52, 20.073], [5.053, 10.08, 19.853], [6.436, 4.89, 20.019], [0.918, 2.73, 14.368], [3.29, 2.831, 21.033], [8.344, 2.961, 14.202], [7.42, 4.544, 12.686], [3.749, 0.962, 18.645], [9.393, 1.537, 16.224]]}, "structure_after_r2SCAN": {"cell_angstrom": [10.5, 10.5, 31.0], "elements": "Si O O Si O O O O O O O O O O Si O O O O Si O Si O Si O O O Si O O Si O Si Si O O O O O Si O O Si Si Si Si Si O O O O O O Si Si O O O Si Si Si Si O O O O O O Si Si O O O O Hf O O Hf Hf O O Hf O O O O O Hf Hf O O Hf Hf O O Hf O O O O O Hf O O O Hf Hf Hf O O Hf O O O Hf O O O O O O O O Hf O Hf Hf Hf Hf O O O O O O O O Hf Hf Hf Hf O O O In Nb O Nb O Nb O O O O O In Nb Nb In O O O O O O O Nb O O In O O In O O O O In O O", "tags": "100111110011010010000000101011011001100100010100000110010011110011111001221221222221111112221121211121212221121212221122112211212111221212221111111111111111111111111111111111111111", "positions_angstrom": [[5.782, 4.447, 9.586], [6.033, 1.217, 6.367], [3.886, 8.082, 8.683], [3.49, 4.903, 11.548], [3.385, 8.857, 16.238], [9.354, 7.35, 10.262], [10.419, 9.863, 10.398], [6.581, 3.147, 8.991], [4.447, 2.524, 8.094], [1.002, 2.716, 5.33], [2.242, 3.837, 11.733], [6.674, 5.144, 10.707], [8.086, 0.843, 8.053], [7.846, 9.301, 10.312], [3.244, 1.565, 8.624], [6.092, 9.52, 7.899], [3.145, 6.492, 11.563], [9.304, 9.105, 8.102], [6.905, 5.936, 6.096], [1.547, 9.244, 5.934], [5.449, 5.414, 8.346], [9.769, 4.477, 8.563], [0.288, 3.91, 7.463], [2.596, 6.413, 6.057], [6.63, 10.216, 12.542], [10.462, 9.365, 5.655], [7.341, 1.308, 10.535], [6.982, 0.121, 7.07], [4.463, 4.638, 12.869], [4.293, 4.298, 10.287], [2.14, 1.703, 5.945], [0.642, 6.615, 11.983], [2.7, 3.211, 15.679], [4.805, 9.402, 8.87], [7.857, 9.764, 6.001], [9.08, 3.085, 9.164], [1.586, 7.769, 9.847], [8.753, 5.523, 7.873], [1.642, 5.239, 5.459], [2.558, 2.23, 11.65], [5.622, 3.816, 6.195], [9.032, 7.354, 6.038], [8.516, 5.862, 6.309], [0.602, 10.159, 11.842], [4.952, 2.414, 6.543], [4.677, 3.164, 13.503], [9.152, 8.893, 6.467], [4.192, 6.049, 6.038], [2.104, 0.169, 5.393], [2.278, 7.878, 5.352], [9.487, 4.816, 5.448], [2.887, 1.84, 10.143], [10.04, 9.216, 17.135], [5.515, 5.344, 6.71], [2.284, 7.912, 8.434], [5.346, 9.791, 10.356], [2.138, 6.531, 7.612], [2.01, 1.713, 7.581], [9.271, 8.876, 9.726], [1.846, 7.497, 11.417], [9.951, 6.04, 11.034], [7.804, 2.087, 9.16], [3.814, 0.082, 8.461], [1.738, 9.137, 7.538], [0.042, 5.148, 9.797], [9.968, 10.386, 12.958], [10.657, 3.625, 17.617], [3.849, 2.041, 12.671], [6.788, 10.305, 10.953], [0.465, 4.179, 5.873], [3.65, 2.209, 5.596], [1.989, 10.376, 17.727], [8.351, 10.204, 25.749], [3.103, 3.193, 25.766], [8.574, 8.472, 21.654], [3.103, 10.197, 25.754], [5.546, 6.69, 25.815], [11.444, 6.778, 20.062], [6.976, 3.193, 24.275], [10.79, 3.196, 25.812], [8.35, 3.2, 25.742], [1.73, 10.198, 24.282], [10.792, 6.7, 25.806], [4.983, 6.333, 16.028], [9.536, 5.141, 15.914], [1.825, 1.396, 19.976], [4.977, 5.204, 21.174], [11.261, 5.641, 16.918], [8.703, 4.85, 21.719], [3.103, 6.7, 25.765], [5.547, 3.188, 25.81], [1.732, 3.199, 24.291], [3.032, 4.752, 21.62], [1.986, 8.585, 20.166], [11.116, 4.947, 23.997], [5.983, 3.402, 20.314], [3.139, 8.445, 23.803], [1.856, 10.229, 22.154], [9.918, 6.431, 21.461], [4.265, 3.233, 15.096], [8.387, 8.447, 23.798], [1.052, 1.869, 18.079], [11.114, 8.449, 23.991], [2.252, 6.726, 22.066], [3.142, 4.95, 23.81], [9.645, 8.448, 25.38], [4.395, 1.44, 25.388], [8.394, 1.541, 21.664], [8.027, 10.54, 15.51], [8.389, 4.955, 23.794], [2.994, 1.479, 21.624], [5.546, 10.19, 25.813], [1.935, 5.061, 20.047], [10.792, 10.198, 25.806], [9.642, 1.448, 25.377], [8.386, 1.448, 23.791], [4.957, 7.891, 21.16], [7.341, 6.732, 22.188], [11.115, 1.451, 23.993], [5.859, 1.441, 23.991], [1.315, 10.102, 14.933], [5.412, 3.729, 18.523], [5.864, 4.944, 24.0], [4.395, 8.44, 25.388], [7.153, 3.252, 22.212], [3.244, 8.647, 21.715], [9.642, 4.947, 25.38], [11.108, 10.184, 20.312], [6.977, 10.194, 24.28], [1.938, 3.179, 22.243], [9.697, 10.414, 21.694], [5.226, 0.801, 15.849], [3.139, 1.452, 23.803], [5.863, 8.441, 23.997], [9.944, 8.533, 20.019], [8.352, 6.699, 25.759], [10.048, 0.765, 18.929], [1.733, 6.698, 24.288], [6.982, 6.694, 24.285], [4.398, 4.941, 25.393], [4.04, 7.326, 17.484], [7.214, 10.023, 22.003], [5.437, 6.576, 18.735], [4.277, 10.414, 21.212], [10.735, 1.325, 14.196], [3.914, 0.088, 17.22], [1.766, 8.994, 12.083], [9.109, 3.343, 16.225], [2.81, 2.104, 16.916], [8.732, 0.276, 17.181], [4.658, 9.114, 18.333], [6.281, 2.829, 13.48], [2.171, 6.932, 18.03], [7.545, 9.964, 18.35], [2.386, 4.652, 16.313], [8.731, 7.894, 18.309], [6.096, 6.587, 20.44], [6.788, 5.959, 15.779], [5.804, 2.563, 16.975], [7.422, 8.044, 20.016], [7.029, 6.038, 14.008], [9.153, 5.098, 12.034], [9.56, 3.107, 21.332], [1.385, 1.167, 12.054], [0.927, 7.246, 15.674], [7.644, 7.278, 16.712], [1.313, 8.955, 16.256], [10.161, 6.339, 18.525], [7.15, 4.101, 16.188], [6.666, 0.779, 14.177], [7.935, 2.088, 17.343], [6.974, 1.597, 20.235], [5.971, 10.175, 19.9], [7.408, 4.997, 20.174], [1.667, 2.753, 14.566], [4.22, 2.911, 21.124], [9.068, 2.705, 14.519], [7.302, 4.627, 12.523], [4.83, 1.031, 18.504], [10.288, 1.472, 16.431]]}, "run_times": ["melt and quench of 2 cells with the learned potential PET-MAD, 64 runs (180 atoms): 2,372 to 5,645 s each on 4 vCPUs (AMD EPYC, Intel Xeon).", "r²SCAN relaxation, 128 runs (180 atoms): 135 to 1,018 s each on 16 vCPUs (AMD EPYC, Intel Xeon).", "HSE06 single point, 4 runs (180 atoms): 771 to 895 s each on 16 vCPUs (AMD EPYC)."]}